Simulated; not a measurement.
{"formula": "InIr2O6", "space_group": "P2_1/m", "property": "altermagnetism and spin splitting", "method": {"name": "r²SCAN", "program": "dft", "known_error": "Its classing of a given order agreed with a second analysis for all 137 antiferromagnets in our tests, so it is as sure as the calculated order and structure."}, "notes": ["These values belong to the calculated collinear order, which may well not be the real one, and another order would have others.", "The values leave out spin–orbit coupling.", "The remaining notes are on the crystal's structure and ground state.", "The ground state's band edges weren't searched for again with spin–orbit coupling, so its gap with that may be too wide. The ground state's two gaps alone don't show whether spin–orbit coupling has inverted the bands.", "The gap of an oxide of Zn, Cd, In or tetravalent Sn in r²SCAN is often half the real one.", "r²SCAN can choose the wrong magnetic order, or give one to a crystal that really has none."], "caution": "The crystal's structure or ground state is in some doubt; see the notes after the results.", "values": {"is_altermagnet": false, "largest_spin_moment_within_a_sphere_μB": 0.2}, "structure": {"cell": {"a": 4.738, "b": 8.922, "c": 4.893, "beta": 90.66}, "sites": [["In", "2e", 0.0108, 0.25, 0.2085], ["Ir", "4f", 0.4977, 0.0781, 0.7201], ["O", "2e", 0.2744, 0.25, 0.5684], ["O", "2e", 0.7132, 0.25, 0.8717], ["O", "4f", 0.2382, 0.5794, 0.5864], ["O", "4f", 0.2855, 0.077, 0.0597]], "relaxed_in": "r²SCAN", "starting_structure": "a calculated one from the Alexandria database"}, "ground_state": {"method": "r²SCAN", "program": "dft", "energy_above_hull_meV_per_atom": 88, "magnetic_order": "antiferromagnetic"}, "notes_on_the_results": {"notes": ["In the calculated order, spins are parallel out to 2.57 Å, and opposed in half of the Ir–Ir pairs at 3.07 Å. The real crystal's pattern can be another.", "It isn't an altermagnet, since a translation takes one spin's atoms to the other's, which makes the two spins' bands the same at every k-point. None of the orders that were searched is one.", "The remaining notes are on the crystal's structure and ground state.", "The crystal's relaxation began in space group P-31m with 9 atoms in the primitive cell, and didn't keep that symmetry.", "The pattern of the opposed spins is in doubt, since the order that was lowest in rougher runs seems to lack a change of structure by which the ground state gained.", "Against the structure on which the magnetic orders were first compared, the lowest one's relaxation strains the crystal by up to 2.8% and shifts atoms by up to 0.21 Å."]}}